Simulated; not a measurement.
{"formula": "YNi5P2", "space_group": "Immm", "property": "magnetic ground state among collinear orders", "method": {"name": "r²SCAN", "program": "dft", "known_error": "On metals of V to Ni other than oxides and halides in our tests, it told rightly whether a magnet has a net moment or is an antiferromagnet in 82 of 96, made strong magnets' net moments 14% too large on average, and gave moments to 13 of 22 that have no magnetic order. Its competing phases and elements may have used one too. Put on one zero, their energies agreed within 0.13 meV per atom in nine of ten, but about one magnetic run in fifty ended in another state."}, "notes": ["The moments are spins alone, and a site's is that within a sphere whose radius is about 0.4 of its atom's shortest bond.", "A label such as Ni1 counts that element's sites, in the structure's order.", "Moments that are too large can reverse the polarisation's sign, as they do in iron.", "In our tests r²SCAN made most magnetic metals' net moments too large, a few by over half. A weak moment can be several times too large, and even a large one may not be real."], "caution": "Some of these results are doubtful; see the notes after them.", "values": {"magnetic_order": "ferromagnetic", "kind_of_order_is_decided_in_this_method": false, "net_moment_μB_per_formula_unit": 0.8, "magnetisation_T": 0.092, "site_moments_μB": {"Ni1": 0.24, "Ni2": 0.15}, "spin_polarisation_at_fermi_level_percent": -23, "list_of_orders": [{"order": "parallel spins", "energy_meV_per_magnetic_atom": 0}, {"order": "no moments", "energy_meV_per_magnetic_atom": 0.1}]}, "structure": {"cell": {"a": 3.649, "b": 6.403, "c": 8.728}, "sites": [["Y", "2a", 0, 0, 0], ["Ni", "2d", 0.5, 0, 0.5], ["Ni", "8l", 0, 0.1891, 0.3467], ["P", "4j", 0.5, 0, 0.2536]], "relaxed_in": "r²SCAN", "starting_structure": "a calculated one from the Alexandria database"}, "ground_state": {"method": "r²SCAN", "program": "dft", "energy_above_hull_meV_per_atom": 9}, "notes_on_the_results": {"notes": ["By their coarse meshes of k-points, the list's energies can be several meV off.", "The polarisation is averaged over about 0.1 eV, and is negative since it favours the minority spin.", "The magnetic order is undecided, since the lowest states are too close to rank with confidence. One of them has no moments, and the values are for another. DFT often gives a metal weak moments that the real one lacks, so this one's may not be real.", "This is the lowest state found from six collinear starts. The list's distances and energies, per Ni, are from rougher runs with fewer k-points, on the structure relaxed from parallel spins. With the two compared states relaxed and with the full k-points, the best other state lies 0.8 meV per Ni higher."]}}